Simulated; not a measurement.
{"formula": "ZnSO4", "space_group": "Pnma", "property": "point defect", "of": {"defect": "interstitial Zn"}, "method": {"name": "r²SCAN supercell at one k-point, searched from several starting structures in PBEsol, relaxed in VASP, given its energies by single points in our DFT code, corrected for its size, and set against HSE06's band edges", "program": "VASP 6.6.1 for the supercells' structures, with our DFT code for their energies, our DFT code for the band edges and the permittivity, and pydefect 0.10.1 for the correction", "known_error": "This sort of defect wasn't checked systematically, but donors' levels deeper than 0.1 eV were 0.4 eV from measured ones on average, and anion vacancies' 0.6 eV; formation energies were 0.5 eV off for Schottky and Frenkel pairs, nearly all in halides, and a like calculation of neutral oxygen vacancies was 0.8 eV off. All those tests but the oxygen vacancies' had VASP's energies for the supercells, and not our DFT code's. The cells weren't relaxed again in our DFT code, which would usually change the energies only slightly. A capture's relaxation and emission peak are more sensitive to that."}, "notes": ["The remaining notes are on the crystal's structure and ground state.", "The gap in r²SCAN is typically 20 to 30% too narrow, by our tests."], "caution": "Some of these results are doubtful; see the notes after them.", "structure": {"cell": {"a": 8.615, "b": 6.678, "c": 4.763}, "sites": [["Zn", "4a", 0, 0, 0], ["S", "4c", 0.1785, 0.25, 0.4709], ["O", "4c", 0.1261, 0.25, 0.7676], ["O", "4c", 0.353, 0.25, 0.453], ["O", "8d", 0.125, 0.0663, 0.3331]], "relaxed_in": "r²SCAN", "starting_structure": "a measured one from the Crystallography Open Database"}, "values": {"host_band_gap_eV": 6.23, "stable_charges": [2, 0], "further_charges_may_be_stable": true, "transition_levels": [{"charges": "+2/0", "above_valence_band_eV": 5.02, "below_conduction_band_eV": 1.21}], "formation_energy_with_fermi_level_at_valence_band_top_eV": {"+2": -4.94, "+1": 0.45, "0": 5.1}, "formation_energy_with_fermi_level_in_mid_gap_eV": 1.29, "growth_for_these_energies": {"favours_the_defect": "most", "chemical_potentials_from_elements_at_0_K_eV": {"Zn": -1.42}, "in_equilibrium_with": ["solid ZnO from the Materials Project", "solid ZnS from the Materials Project"]}, "opposite_growth": {"chemical_potentials_from_elements_at_0_K_eV": {"Zn": -3.3}, "in_equilibrium_with": ["O₂ gas at 1000 K and 1 bar", "solid ZnS₂O₇ (structure by analogy)"], "adds_to_formation_energy_eV": 1.89}, "capture_of_a_carrier": {"charge_before": 0, "captures": "hole", "zero_phonon_line_eV": 4.65, "relaxation_energy_eV": 2.32, "mean_phonon_energy_meV": 42, "huang_rhys_factor": 55.0, "classical_barrier_to_nonradiative_capture_eV": 0.59, "emission_peak_if_radiative_eV": 2.34, "emission_width_at_300_K_eV": 0.9}}, "ground_state": {"method": "r²SCAN", "program": "our DFT code", "energy_above_hull_meV_per_atom": 0, "magnetic_order": "none"}, "notes_on_the_results": {"notes": ["By its imaginary polar vibration the perfect crystal would distort at 0 K, and these numbers are for the undistorted form.", "Charges from +2 to 0 were calculated, in a supercell of 96 atoms whose images lie 10.9 Å apart. There, at one mean-value k-point, away from Γ, VASP relaxed eight defect structures with PBEsol, and then, with r²SCAN, the best at each charge that the defect held. A relaxation stops, often at its first step in the second functional, once it is predicted to gain under 4 meV more in the first or 8 meV in the second, and that gain is counted. One that runs out of steps may have up to 50 meV left. The size correction (after Kumagai and Oba) uses a static permittivity taken as 9 to 59 by axis. In our DFT code's perturbation theory with r²SCAN a polar vibration is imaginary, at 43i cm⁻¹, so the crystal has no static permittivity of its own, and that vibration is taken as real and very soft.", "Aligned by the mean electrostatic potential, HSE06's valence-band top lies 0.92 eV below r²SCAN's, and its conduction-band bottom 0.50 eV above r²SCAN's, whose gap is 4.81 eV with the supercell's settings. Unless it is said below, a deep level stays put while those edges move, so its depth changes by that edge's shift.", "The formation energies and levels are from single points in our DFT code with r²SCAN, at the same k-point, on the structures that VASP relaxed: the perfect cell's and the defect's at charges of +2, +1 and 0. The elements' energies are our DFT code's too, as the chemical potentials are. The structures, the spins, the orbitals that decide which states count and the relaxation that follows a capture are VASP's. So are r²SCAN's own gap and band edges above, and the energy by which the perfect crystal traps a carrier, which therefore compares only roughly with the energies here.", "The level (+2/0) takes more than one electron at once (negative U), and there the charge +1 lies 0.37 eV higher.", "At a charge of +2, it has 5 O at 2.06 to 2.19 Å. At a charge of 0, it has 6 O at 2.30 to 2.80 Å and 2 Zn at 2.58 to 2.77 Å, and one O atom has moved 0.9 Å away from it.", "From its element at 0 K, whatever else that would form, it costs 1.42 eV less.", "At a charge of 0 the defect can capture a hole from the valence-band top, which frees 4.65 eV. The atoms then move, by 7.8 amu^½ Å in mass-weighted distance, and give 2.32 eV to phonons, so the emission peaks at 2.34 eV. Of that relaxation, 0.60 eV is the correction for the cell's size, mostly for the ions' polarisation beyond it. The motion and its forces are only those within the cell. By the forces that set off that motion, the phonons' mean energy is 42 meV, and so the Huang–Rhys factor is 55. That makes the band 0.74 eV wide at half its height in the cold, and 0.90 eV at 300 K. The two states' parabolas cross 0.59 eV up, which is the classical barrier to capture without light. Any error in HSE06's gap passes into these energies. This capture is at the level (+1/0), 4.65 eV above the valence-band top and 1.58 eV below the conduction-band bottom. That isn't among the levels above, since the state at a charge of +1 misses being stable by 0.37 eV where it comes nearest. In that state, with one unpaired electron and 61% of the atoms' spin on one Zn, it has 5 O at 2.17 to 2.53 Å. Stiff modes rule the phonons' mean energy, so the Huang–Rhys factor is a lower bound. The hole is taken from its band's edge, though by this method it first traps itself in this crystal, by 0.97 eV, which would lower the zero-phonon line by as much. In our tests in GaN, this method's emission peaks were 0.15 to 0.9 eV too low.", "No run was made at a negative charge, since the search stops where PBEsol shows no level of the defect's own for more electrons, so such a state isn't ruled out.", "O₂ is taken as no richer than at 1000 K and 1 bar, and all else is at 0 K. With the Fermi level less than 2.47 eV above the valence-band top its energy is below zero, so it would form until it had pushed the Fermi level back.", "Each charge's spin was chosen at a k-point that splits degenerate levels, and in PBEsol unless another came close there, so a higher one may be the true one. Only its likeliest places were calculated, so a lower one may have been missed. Only the nearest neighbours are listed, so longer bonds may be left out. HSE06 often makes so wide a gap too narrow, by a few tenths of an eV or, in the widest, by over 2 eV, so levels may lie further from one edge or both than is given, and one just inside the true gap may be missed. The edges' error also passes into the formation energies of charged states, and of those with a shallow or localised carrier.", "Another form of this crystal is 2 meV per atom lower, so this one may be unstable to a distortion that this supercell can't hold."]}, "run_times": {"this_property": ["Our DFT code, r²SCAN single point (24 atoms, 36 k-points): 9 s on 4 vCPUs (Intel Xeon 6975P-C).", "Our DFT code, HSE06 single point (24 atoms, 24 k-points): 26 s on 16 vCPUs (AMD EPYC).", "Our DFT code, r²SCAN single point with band energies (24 atoms, 90 k-points, bands at 4 k-points): 14 s on 4 vCPUs (Intel Xeon).", "Our DFT code, r²SCAN DFPT Γ-point phonons, permittivity and Born charges with their ground state (24 atoms, 36 k-points, further k-points of its own for the field's response): 46 s on 16 vCPUs (AMD EPYC).", "pydefect, finite-size charge corrections, 10 runs: 3 s each on 4 vCPUs (AMD EPYC), summing to 30 s.", "Our DFT code, r²SCAN single point, 4 runs (1 k-point): from 29 s (97 atoms) to 51 s (97 atoms, spin-polarised, charged cell) on 4 vCPUs (Intel Xeon), summing to 2.4 min.", "Its runs, timed or not, include those on the perfect crystal, and any on an element, but not those behind its hull of competing phases."]}}